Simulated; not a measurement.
{"formula": "DyHCl2", "space_group": "P6_3/mmc", "property": "refractive index and optical absorption", "method": {"name": "r²SCAN+rVV10 by independent particles, moved to HSE06's gap, without excitons, local fields, phonons or spin–orbit coupling", "program": "our DFT code", "known_error": "We have no test with 4f electrons held in the core, and in our tests on 54 other crystals with direct gaps over 1.2 eV, it missed the refractive index measured below the gap by 3% on average."}, "notes": ["Local fields would lower the index and the absorption most for light polarised perpendicular to its layers. In our tests on four layered semiconductors, that index less the one within the layers was 0.2 to 0.6 too high, so a large birefringence may be half the real one, and a small one many times too small or of the wrong sign. The 4f electrons of Dy are held in the core, so every transition from or to them is missing, and the real crystal can absorb light below these onsets.", "The onsets rest on HSE06's gap, which is too narrow in such halides, and leave out excitons, which lower a real edge and so take back part of that error. In our tests on five, that gap lay from 1.5 eV under the measured edge of absorption to 0.3 above it.", "The remaining notes are on the crystal's structure and ground state.", "Dy is calculated as trivalent, with its 4f electrons held in the core, so their moment and levels are left out. Its PAW file is pslibrary's, regenerated with an added f projector that was set by agreement with VASP.", "The gap in r²SCAN+rVV10 is usually too narrow, but the 4f levels that are left out, above all Pr's and Tb's, can really lie inside a wide gap, and make the real one narrower still."], "structure": {"cell": {"a": 3.713, "c": 12.933}, "sites": [["Dy", "2b", 0, 0, 0.25], ["H", "2c", "1/3", "2/3", 0.25], ["Cl", "4f", "1/3", "2/3", 0.6148]], "relaxed_in": "r²SCAN+rVV10", "starting_structure": "a calculated one from the Open Quantum Materials Database"}, "values": {"refractive_index_at_long_wavelengths": 1.96, "electronic_permittivity": 3.83, "refractive_index_at_589_nm": 2.0, "refractive_index_at_589_nm_by_polarisation": {"across c": 2.04, "along c": 1.91}, "birefringence_at_long_wavelengths": 0.118, "birefringence_at_589_nm": 0.132, "abbe_number": 33, "onset_of_direct_absorption_at_1_per_μm_eV": 5.45, "onset_above_band_gap_eV": 0.06, "onset_of_direct_absorption_at_10_per_μm_eV": 5.57, "direct_absorption_at_589_nm_per_μm": 0, "efficiency_of_an_ideal_solar_cell_0.5_μm_thick_by_direct_absorption_percent": 0.0}, "ground_state": {"method": "r²SCAN+rVV10", "program": "our DFT code", "energy_above_hull_meV_per_atom": 0, "magnetic_order_without_4f_moments": "none"}, "notes_on_the_results": {"notes": ["Every transition is moved up by 0.67 eV, which makes the least direct gap 5.39 eV, as in HSE06. That is also its band gap.", "The transition across r²SCAN+rVV10's least direct gap, at Γ, is forbidden or nearly so: its Kane energy 2|p|²/m is under 0.01 eV. The first transition at that point whose mean Kane energy is 1 eV or more lies 0.11 eV higher.", "Some polarisation reaches 1 per μm at 5.44 eV, and at 5.70 eV all of them do, a spread of 0.26 eV. By axis, it is first reached at 5.44 eV across c and 5.70 eV along c.", "Up to 12 eV, the mean ε₂, smoothed by 0.1 eV, has peaks of 3.1 at 5.9 eV, 6.1 at 7.2 eV and 7.3 at 9.0 eV."]}, "run_times": {"this_property": ["Our DFT code, HSE06 single point (8 atoms, 50 k-points): 9 s on 16 vCPUs (AMD EPYC).", "Our DFT code, r²SCAN+rVV10 single point with independent-particle optics (8 atoms, 192 k-points, 67 bands, k·p interpolation between the k-points): 50 s on 4 vCPUs (Intel Xeon).", "Our DFT code, r²SCAN+rVV10 single point with independent-particle optics (8 atoms, 192 k-points, 1 k-point for the optics, 29 empty bands): 15 s on 4 vCPUs (Intel Xeon).", "Together these used 6.7 vCPU-minutes."]}}